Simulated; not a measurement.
{"formula": "CaAl4O7", "space_group": "C2/c", "property": "point defect", "of": {"defect": "Al on Ca's site"}, "method": {"name": "HSE06 supercell at one k-point, with the atoms held where r²SCAN left them after a search in PBEsol, and corrected for its size", "program": "VASP 6.6.1, with our DFT code for the band gap and the permittivities, and pydefect 0.10.1 for the correction", "known_error": "This sort of defect wasn't checked systematically, but donors' levels deeper than 0.1 eV were 0.3 eV from measured ones on average, and anion vacancies' 0.5 eV."}, "notes": ["Charges from +1 to −1 were calculated, in a supercell of 96 atoms whose images lie 10.4 Å apart. There, at one mean-value k-point, away from Γ, VASP relaxed nine defect structures with PBEsol, and then, with r²SCAN, the best at each charge that the defect held. A relaxation stops, often at its first step in the second functional, once it is predicted to gain under 4 meV more in the first or 8 meV in the second, and that gain is counted. One that runs out of steps may have up to 50 meV left. The size correction (after Kumagai and Oba) uses a static permittivity of 6.2 to 13.5 by axis.", "The remaining notes are on the crystal's structure and ground state.", "The gap in r²SCAN is typically 20 to 30% too narrow, by our tests."], "caution": "Some of these results are doubtful; see the notes after them.", "structure": {"cell": {"a": 12.855, "b": 8.876, "c": 5.449, "beta": 106.51}, "sites": [["Ca", "4e", 0, 0.1937, 0.25], ["Al", "8f", 0.1204, 0.4405, 0.7442], ["Al", "8f", 0.1632, 0.0861, 0.8038], ["O", "4e", 0, 0.4681, 0.25], ["O", "8f", 0.1152, 0.0532, 0.0689], ["O", "8f", 0.1185, 0.2549, 0.6489], ["O", "8f", 0.1929, 0.4436, 0.0808]], "relaxed_in": "r²SCAN", "starting_structure": "a measured one from the Crystallography Open Database"}, "values": {"host_band_gap_eV": 5.83, "stable_charges": null, "transition_levels": [{"charges": "+1/-1", "above_valence_band_eV": null, "below_conduction_band_eV": null}]}, "ground_state": {"method": "r²SCAN", "program": "our DFT code", "energy_above_hull_meV_per_atom": 3, "magnetic_order": "none"}, "notes_on_the_results": {"notes": ["VASP then ran HSE06 on three of the defect's structures and on the perfect cell, with the atoms held. Those are the states that were stable in r²SCAN or might become so, and the hybrid hasn't tested any other charge. The valence-band top is the perfect cell's highest level, moved by r²SCAN's step from its k-point to the true top, and the gap of 5.8 eV is HSE06's by our DFT code.", "As the Fermi level rises through the gap, the defect's charge seems to go from +1 to −1. (+1/−1) isn't settled: at a charge of 0, the study in r²SCAN, with self-interaction taken out, traps its electron, and the hybrid binds it less than that study does, and by under 0.6 eV if at all, on a structure from that study. Whatever that state's energy, the charges +1 and −1 cross 5.19 eV above the valence-band top and 0.64 eV below the conduction-band bottom, so the donor level is at least that deep. The charge of −1 may not be stable at all, since the state at a charge of 0 may lie lower.", "Counting from the valence-band top, the study from r²SCAN's energies, in the same gap, has (+1/0) at 4.70 eV. That study's energy at a charge of 0 isn't plain r²SCAN's, whose self-interaction tends to spread a carrier. The trapped electron's energy is taken from its orbital, as calculated in the same structure without that carrier. Not all of that study's levels are settled.", "At a charge of +1, it has 5 O at 1.99 to 2.01 Å, where Ca had 5 O at 2.34 to 2.44 Å. At a charge of −1, it has 2 O at 1.96 to 2.19 Å, where Ca had 5 O at 2.34 to 2.44 Å (of which 3 O are now 2.66 to 2.85 Å away), and lies 0.4 Å off the site.", "With self-interaction taken out, the study in r²SCAN traps an electron 1.13 eV from the conduction-band bottom, at a charge of 0. Methods can differ by half an eV or more on such a carrier, even on one structure.", "These further numbers aren't settled. A state at a charge of 0 isn't counted, since a carrier is bound less than in r²SCAN with its self-interaction taken out. If it is counted, then by HSE06's own states, at +1, 0 and −1, the metastable (+1/0) lies 0.49 eV below the conduction-band bottom.", "Places off the site weren't searched at a charge of +1, and so small an ion may lie lower at one. Only the nearest neighbours are listed, so longer bonds may be left out.", "No starting structure put a second electron into the first one's distortion, so a state with two may lie lower than any here, which would deepen its level or add one.", "HSE06 often makes so wide a gap too narrow, by a few tenths of an eV or, in the widest, by over 2 eV, so levels may lie further from one edge or both than is given, and one just inside the true gap may be missed."]}, "run_times": {"this_property": ["Our DFT code, r²SCAN single point (24 atoms, 36 k-points): 13 s on 4 vCPUs (AMD EPYC).", "Our DFT code, HSE06 single point (24 atoms, 30 k-points): 58 s on 16 vCPUs (AMD EPYC).", "Our DFT code, r²SCAN single point with band energies (24 atoms, 60 k-points, bands at 4 k-points): 16 s on 4 vCPUs (AMD EPYC).", "Our DFT code, r²SCAN DFPT Γ-point phonons, permittivity and Born charges with their ground state (24 atoms, 36 k-points, further k-points of its own for the field's response): 36 s on 16 vCPUs (AMD EPYC).", "pydefect, finite-size charge corrections, 13 runs: 2 to 5 s each on 4 vCPUs (AMD EPYC), summing to 35 s.", "Its runs, timed or not, include those on the perfect crystal, and the semilocal search for the defect's structures."]}}